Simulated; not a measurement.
{"formula": "BaY2Te4", "space_group": "Pnma", "property": "self-trapping of a carrier as a small polaron", "of": {"carrier": "hole"}, "method": {"name": "r²SCAN+rVV10 supercell at one k-point, searched from several distortions in PBEsol, with the carrier's self-interaction avoided by taking its energy from an orbital of the distorted, neutral cell and its forces from a run with a twentieth of it", "program": "VASP 6.6.1, with our DFT code for the permittivities", "known_error": "In 34 cases in oxides and halides, of which only three were free holes, it agreed with measurement on whether a carrier traps itself."}, "notes": ["A starting distortion around a single atom was calculated for Te, and for no other element. A lower state may have been missed, since the starting structures covered three of the four sites of Te.", "Only a few of the crystal's bonds and sites were distorted, so a trap elsewhere isn't ruled out.", "The values leave out spin–orbit coupling.", "The remaining notes are on the crystal's structure and ground state.", "Without spin–orbit coupling, a narrow gap in r²SCAN+rVV10 of a compound of Sb, Te, Hg or Tl can be too wide as well as too narrow.", "With spin–orbit coupling a gap in r²SCAN+rVV10 is usually too narrow, so it needn't be nearer the real one than the gap without."], "caution": "The crystal's structure or ground state is in some doubt; see the notes after the results.", "structure": {"cell": {"a": 13.708, "b": 4.458, "c": 16.193}, "sites": [["Ba", "4c", 0.2385, 0.25, 0.1695], ["Y", "4c", 0.059, 0.25, 0.3906], ["Y", "4c", 0.0815, 0.25, 0.9036], ["Te", "4c", 0.0914, 0.25, 0.5765], ["Te", "4c", 0.2956, 0.25, 0.8387], ["Te", "4c", 0.3723, 0.25, 0.5292], ["Te", "4c", 0.4726, 0.25, 0.284]], "relaxed_in": "r²SCAN+rVV10", "starting_structure": "a measured one from the Crystallography Open Database"}, "values": {"trapping_energy_eV": 0.0}, "ground_state": {"method": "r²SCAN+rVV10", "program": "our DFT code", "energy_above_hull_meV_per_atom": 0, "magnetic_order": "none"}, "notes_on_the_results": {"notes": ["The supercell has 84 atoms, and its images lie 13.4 Å apart. In that cell, at one mean-value k-point, away from Γ, VASP relaxed five starting distortions with PBEsol, in which none bound the hole, and then the likeliest of them with r²SCAN+rVV10. In r²SCAN+rVV10, at that k-point, the undistorted cell's highest filled orbital is 85% on Te and 13% on Y, counting only what lies within spheres about the atoms.", "No self-trapped hole was found. From the likeliest starting structure it spread too far to count as localised in both functionals, even when the forces that it exerts on the atoms were artificially increased. So the trapping energy is given as 0. A large polaron, wider than the cell, isn't ruled out.", "The remaining notes are on the crystal's structure and ground state.", "The ground state's band edges weren't searched for again with spin–orbit coupling, so its gap with that may be too wide."]}, "run_times": {"this_property": ["Our DFT code, r²SCAN single point (28 atoms, 12 k-points): 37 s on 4 vCPUs (AMD EPYC).", "Our DFT code, r²SCAN single point (28 atoms, 60 k-points): 29 s on 16 vCPUs (AMD EPYC).", "Our DFT code, r²SCAN single point with band energies, 2 runs (28 atoms, 12 k-points): 16 s (bands at 7 k-points) and 62 s (bands at 76 k-points) on 16 vCPUs (AMD EPYC).", "Our DFT code, r²SCAN DFPT Γ-point phonons, permittivity and Born charges with their ground state (28 atoms, 24 k-points, further k-points of its own for the field's response): 13 s on one H100 GPU.", "pydefect, finite-size charge corrections, 4 runs: 4 s each on 4 vCPUs (AMD EPYC), summing to 16 s."]}}